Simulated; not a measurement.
{"material": "amorphous C₄₀H₃₈Si₂₂ at 1.772 g/cm³", "nominal_atomic_percent": {"C": 40.0, "H": 38.0, "Si": 22.0}, "how_its_cells_were_made": "Learned potentials (NEPs) cooled 6 melts of about 137 atoms (starting temperature 3300 to 4000 K) at 7.2 to 33 K/ps, at the stated density. Of several coolings of each, the amorphous one of lowest energy was annealed by the learned potential PET-MAD. The amorphous ones were 6 from the NEP fitted to PBEsol. VASP, in r²SCAN+rVV10 without spin, then relaxed each glass's atoms at 0 K. Springs hindered gas molecules from forming while it was hot. The density is an input. So fast a quench leaves far more dangling bonds than a real film has, and the composition may really crystallise or unmix.", "remarks": ["Some of these results are doubtful; see the notes after them."], "cell": "Number 1 of 5. One cell's values scatter about the glass's.", "atoms_in_the_cell": {"C": 54, "H": 52, "Si": 30}, "structure": {"method": "A learned potential's quench, last relaxed in r²SCAN+rVV10 by our DFT code.", "cubic_cell_side_angstrom": 11.309, "positions_angstrom": {"C": [[1.82, 7.63, 10.65], [7.08, 1.17, 4.96], [2.95, 0.91, 7.89], [0.28, 4.04, 8.73], [4.2, 5.12, 8.26], [10.01, 2.7, 6.26], [11.03, 8.38, 5.42], [10.49, 8.98, 11.02], [10.45, 10.52, 7.41], [4.4, 2.77, 5.79], [2.16, 7.55, 2.98], [6.72, 2.35, 9.06], [3.36, 6.34, 8.68], [9.24, 7.76, 8.36], [1.82, 10.56, 4.57], [1.54, 1.47, 7.54], [4.21, 6.43, 0.71], [7.69, 7.67, 8.04], [2.64, 4.49, 2.27], [4.11, 4.0, 2.36], [6.73, 4.26, 5.89], [5.99, 1.83, 7.79], [0.1, 5.44, 9.33], [9.77, 6.09, 0.54], [7.26, 7.28, 1.16], [4.55, 9.12, 8.61], [7.01, 4.8, 1.01], [8.07, 6.6, 5.23], [1.05, 7.97, 7.78], [11.22, 3.52, 0.42], [2.67, 7.6, 4.4], [8.73, 4.57, 8.13], [7.69, 5.92, 1.87], [5.18, 7.29, 6.24], [7.83, 4.7, 10.94], [1.34, 10.74, 9.68], [3.48, 3.76, 8.37], [2.1, 8.39, 7.0], [10.36, 1.66, 9.26], [3.89, 3.92, 5.28], [2.07, 2.04, 10.5], [9.19, 5.61, 1.87], [4.54, 0.36, 10.51], [6.99, 1.29, 0.62], [5.06, 8.93, 3.02], [6.66, 4.2, 4.31], [7.71, 7.23, 10.89], [5.77, 5.42, 8.68], [8.67, 6.01, 10.75], [5.07, 8.35, 9.82], [5.33, 6.37, 3.46], [4.71, 3.24, 11.13], [1.16, 6.77, 0.5], [9.8, 3.99, 5.45]], "H": [[4.36, 9.72, 2.75], [2.48, 4.72, 10.67], [2.08, 4.31, 3.19], [5.33, 9.7, 8.1], [2.1, 1.82, 0.27], [10.56, 8.09, 2.33], [0.5, 3.16, 1.25], [10.17, 3.41, 0.69], [4.4, 0.13, 0.27], [9.42, 10.72, 7.74], [7.2, 3.36, 3.89], [10.28, 9.93, 0.21], [5.5, 8.99, 10.61], [7.8, 8.11, 1.64], [2.44, 6.65, 4.9], [9.3, 4.53, 2.02], [1.07, 11.27, 4.94], [8.55, 3.88, 11.08], [7.95, 1.52, 4.4], [6.04, 9.4, 3.18], [7.71, 1.86, 9.1], [2.92, 4.31, 5.62], [8.22, 9.92, 9.86], [7.89, 1.93, 0.66], [2.27, 8.52, 2.47], [10.88, 2.14, 5.93], [9.57, 1.16, 9.84], [6.35, 0.79, 4.24], [9.7, 6.07, 2.73], [10.5, 10.91, 6.38], [8.97, 7.15, 4.95], [1.07, 7.4, 3.02], [4.21, 2.66, 0.61], [5.09, 10.83, 10.1], [3.74, 9.79, 8.88], [1.36, 1.38, 6.46], [7.39, 0.33, 5.58], [6.06, 0.73, 7.76], [7.19, 9.15, 5.68], [10.98, 7.31, 5.16], [9.15, 2.02, 6.12], [7.19, 3.84, 1.52], [2.15, 3.9, 1.5], [6.54, 1.29, 1.62], [2.81, 10.97, 4.79], [7.32, 0.27, 0.41], [10.71, 4.61, 5.48], [9.6, 3.8, 4.39], [1.71, 10.53, 3.48], [3.16, 11.3, 7.33], [10.38, 8.91, 4.73], [4.15, 2.91, 2.38]], "Si": [[3.72, 7.2, 10.39], [8.87, 8.59, 10.03], [0.34, 2.62, 10.18], [6.51, 7.15, 9.36], [0.05, 5.33, 11.23], [1.71, 3.35, 7.9], [8.39, 4.98, 6.26], [4.18, 2.21, 7.53], [6.25, 2.48, 6.04], [4.9, 4.61, 3.86], [3.18, 3.49, 10.2], [5.78, 1.83, 10.6], [0.9, 9.21, 10.33], [10.63, 8.63, 7.28], [3.83, 7.81, 7.49], [7.13, 4.22, 9.17], [1.58, 8.86, 5.3], [4.56, 7.68, 4.45], [10.77, 7.61, 0.93], [7.13, 5.92, 3.72], [5.09, 4.72, 0.89], [2.82, 0.51, 9.71], [1.51, 6.67, 9.0], [9.56, 6.01, 9.01], [0.21, 0.34, 8.5], [7.05, 7.8, 6.36], [5.46, 5.46, 6.82], [5.41, 7.38, 1.86], [2.56, 6.29, 1.66], [10.02, 3.16, 8.09]]}}, "density": {"method": "It's an input.", "g_per_cm3": 1.77}, "pressure": {"method": "The static pressure at that density, in r²SCAN+rVV10 by our DFT code.", "known_error": "It was within 1.5 GPa of VASP's in 19 films. It depends on the quench, and isn't a prediction of a deposited film's stress.", "gpa": -0.5}, "thermal_conductivity": {"method": "Calculated by the harmonic theory of Allen and Feldman, in r²SCAN+rVV10 without spin, by our plane-wave PAW DFT code. That relaxed the cell's atoms again at its volume, to 0.003 eV/Å, and found its force constants by perturbation theory, at 500 eV and the k-point (¼, ¼, ¼). They were interpolated to 4×4×4 wavevectors. The long-ranged forces of the Born charges are left out in this cell, where the filled and empty levels at that k-point, which may be a defect's, lie within 0.5 eV, and the levels there are smeared by 0.05 eV. A mode's diffusivity sums its couplings to the others by the heat flux, and we gave that sum's delta function a Gaussian's standard deviation of 1.8 meV, which is four spacings of the lower half of the modes. The modes have Bose–Einstein statistics, and the structure is frozen at every temperature. Anharmonicity, the long free paths of sound waves, any electrons' heat and a film's interfaces are left out.", "known_error": "It failed its check, and can read far too low. For 17 films of silicon nitride, silicon and carbon at room temperature, it gave a median 0.7 of the measured value, and 0.4 to 1.0 for eight in ten. It told them apart no better than one constant does. Hydrogenated silicon came out at a third of the measured value, and a bulk diamond-like carbon at under a tenth. Three carbon films read 0.8 to 1.5 at room temperature, and 0.4 to 0.9 at 100 K.", "at_300_k_w_per_m_k": 0.574, "along_x_y_and_z_at_300_k_w_per_m_k": [0.732, 0.392, 0.596], "by_temperature_w_per_m_k": {"100 K": 0.261, "150 K": 0.381, "200 K": 0.467, "250 K": 0.529, "300 K": 0.574, "400 K": 0.632, "500 K": 0.665, "600 K": 0.686}}, "notes_on_the_results": {"remarks": ["At this density 1 of the 6 melts ended with a large hole, or with no network that runs through the cell in all three directions, and is left out.", "The cells together hold free molecules, which a real film might lose: 1 CH4."]}, "run_times": ["r²SCAN+rVV10 relaxation, perturbation theory and Allen–Feldman sums in our DFT code (136 atoms): 764 s on 16 vCPUs (AMD EPYC)."]}